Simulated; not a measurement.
{"material": "amorphous SiO₂/largely crystalline HfO₂ with an oxide layer of 75% Ta and 25% Mo", "family": "dipole layers between amorphous silica and largely crystalline hafnia", "design": {"dopant": "Mo", "codopant": "Ta", "share": 75}, "added_cations_1e14_per_cm2": {"Mo": 1.81, "Ta": 5.44}, "method": "Learned potentials made this structure. NEP89 quenched the two films, and PET-MAD relaxed them, and then, with every mass set to 25 u, melted the middle of the stack at 5000 K, held it at 3200 K for 4.5 ps, cooled it to 1400 K in 9 ps and then to 100 K, and relaxed it. r²SCAN at 500 eV (PAW, Γ point, dipole correction) then relaxed it for up to 12 steps, towards 0.12 eV/Å. Atoms tagged 0 stayed where the potentials put them, and those tagged 2 moved as one body. The undoped stacks' and crystalline oxides' values were calculated beforehand in the DFT code, with the same PAW files. A threshold shift is the vacuum step of a blank, which is the same stack with a layer of HfO₂, less this stack's.", "check_against_measurements": "This method missed its check: for six elements, differences between mean shifts were 0.32 V off, where 0.25 was allowed and predicting no change gives 0.44. That supports a large change's direction, and not its size. The other quantities are unchecked. No measured shift was compared for Mo.", "limits": "There is no silicon channel, gate metal or fixed charge, and the layer was put at the interface by hand. The potentials have no explicit long-range electrostatics. PET-MAD's energies favour large dipoles more than r²SCAN's do, so it probably exaggerates differences between layers. The slab's free faces can set its gap. The melt's height is fixed by an assumed volume for each oxide, which the added thickness mostly repeats.", "note": "This is one small glass. Its step scatters from glass to glass by 0.6 to 1.2 V, depending on the layer, so only the mean of many is a prediction. A state's shares are as the DFT code divides it among the atoms, and another division would give other shares.", "zero_of_the_shifts": "The blank only adds HfO₂ to HfO₂, which should shift nothing, yet its vacuum step lies 0.26 ± 0.05 V from that of the stack with no layer, for an unknown cause. So the zero of these shifts is unsure by about that much, and those from the blank were mostly more negative than the measured ones.", "threshold_shift_of_all_cells_V": {"mean": -0.332, "standard_error": 0.071, "cells": 123, "mean_from_the_stack_with_no_layer": -0.061}, "r2SCAN": {"vacuum_step_hafnia_less_silica_eV": -0.649, "slab_gap_eV": 1.528, "highest_filled_state_shares": {"Si": 0.0, "O": 0.95, "Hf": 0.05, "Ta": 0.0, "Mo": 0.0}, "lowest_empty_state_shares": {"Si": 0.02, "O": 0.38, "Hf": 0.0, "Ta": 0.01, "Mo": 0.58}, "threshold_shift_V": -1.268, "largest_force_left_eV_per_angstrom": 0.087, "dopants": {"Mo": {"effective_coordination_number": 4.12, "oxygen_bond_angstrom": 1.815, "share_of_its_oxygens_on_Si": 0.5, "share_of_its_oxygens_on_Hf": 0.1}, "Ta": {"effective_coordination_number": 4.64, "oxygen_bond_angstrom": 1.914, "share_of_its_oxygens_on_Si": 0.04, "share_of_its_oxygens_on_Hf": 0.69}}, "Si_O_Si_bridges": 45, "oxygens_on_one_Si": 6, "O_O_bonds": 0}, "structure_from_the_learned_potentials": {"cell_angstrom": [10.5, 10.5, 30.0], "elements": "Si Si O O Si O Si O O O O O Si O O O Si O O O O Si O O Si O O O O O Si O O O O O O Si O O Si O O O Si O O O O O O Si O Si O O O Si O Si Si O Si Si Si Si Si O Si O Si O O O O Hf O Hf O O Hf O O Hf Hf Hf O Hf Hf O Hf O O O O O O O O Hf Hf O O O Hf Hf O Hf O O O O O Hf O O Hf Hf O O O Hf O O O O O Hf O O O Hf Hf O O O O Hf Hf Hf O O O O O O O O O O O O O O Ta O O O O O Mo Ta O O O Mo O Ta O Ta Ta O Ta", "tags": "11101100101010010100111100111001100011101110011100100000011110100000011022212222111112112111122221212221221222112112221111211121112221221121212111111111111111111111111111111", "positions_angstrom": [[9.844, 7.024, 11.661], [0.582, 4.074, 11.595], [9.535, 7.394, 10.107], [8.092, 8.083, 7.763], [0.176, 2.66, 9.055], [8.578, 7.078, 12.649], [3.524, 4.917, 7.788], [3.116, 3.634, 6.844], [4.78, 8.732, 10.025], [4.098, 6.416, 5.296], [4.287, 3.149, 11.401], [0.769, 2.7, 5.867], [1.619, 9.158, 11.87], [2.774, 8.664, 6.266], [2.64, 6.227, 7.429], [7.692, 1.466, 9.684], [5.498, 5.743, 5.929], [0.392, 3.96, 10.001], [1.29, 6.825, 5.341], [4.812, 10.078, 5.86], [2.16, 9.109, 10.335], [4.402, 4.569, 10.606], [7.456, 4.278, 18.071], [3.744, 0.545, 10.844], [6.309, 0.128, 6.055], [5.06, 5.32, 7.435], [5.503, 8.173, 12.437], [6.584, 4.926, 14.246], [3.355, 4.644, 9.377], [6.863, 2.955, 7.498], [2.055, 2.389, 6.823], [5.189, 1.969, 9.289], [0.564, 7.971, 12.098], [10.346, 6.828, 7.682], [1.585, 2.335, 8.382], [8.13, 5.674, 8.776], [6.678, 9.176, 19.063], [7.471, 0.65, 11.085], [6.131, 1.317, 11.742], [6.619, 6.899, 5.872], [10.324, 1.188, 11.602], [10.366, 1.37, 9.985], [6.724, 7.085, 10.368], [3.594, 10.123, 8.295], [2.75, 7.057, 6.035], [7.741, 4.926, 11.534], [5.856, 4.67, 9.922], [7.155, 9.586, 10.854], [6.418, 1.572, 5.295], [9.166, 7.465, 5.441], [8.798, 0.788, 11.988], [3.431, 10.082, 6.689], [10.021, 4.987, 5.93], [7.791, 7.989, 6.155], [2.642, 0.963, 6.325], [6.151, 4.342, 5.321], [6.517, 0.387, 7.64], [4.318, 8.399, 13.491], [10.298, 5.444, 11.983], [3.559, 9.756, 9.844], [4.83, 1.738, 10.857], [9.66, 3.036, 7.85], [7.177, 5.565, 10.136], [9.029, 7.041, 8.602], [10.364, 6.546, 6.071], [6.956, 3.012, 5.865], [6.589, 1.735, 8.525], [8.534, 3.008, 5.468], [9.867, 3.431, 6.276], [0.21, 2.633, 12.229], [6.058, 8.403, 10.945], [7.341, 9.453, 5.602], [5.935, 7.418, 24.699], [8.327, 9.166, 22.691], [3.127, 0.417, 24.646], [0.203, 3.961, 19.387], [5.606, 2.167, 22.888], [9.744, 0.413, 23.177], [5.934, 0.418, 24.699], [3.077, 9.168, 22.689], [0.014, 7.288, 19.366], [6.784, 2.001, 18.803], [9.279, 5.664, 19.307], [2.792, 2.224, 20.532], [2.805, 5.752, 20.468], [7.078, 9.166, 24.276], [1.627, 7.546, 20.66], [5.576, 3.734, 19.125], [4.493, 7.417, 23.172], [6.876, 3.758, 20.766], [2.828, 9.183, 20.586], [7.291, 2.685, 15.811], [3.25, 8.908, 16.447], [5.606, 5.666, 22.887], [3.077, 2.168, 22.69], [0.685, 0.414, 24.702], [3.077, 5.67, 22.69], [9.454, 3.782, 21.037], [8.375, 3.918, 24.651], [7.831, 5.625, 20.643], [1.83, 5.664, 24.277], [5.934, 3.918, 24.7], [0.355, 9.166, 22.889], [4.897, 9.552, 14.461], [7.08, 5.666, 24.277], [1.83, 2.165, 24.277], [6.912, 7.478, 20.771], [7.079, 2.166, 24.277], [0.685, 3.915, 24.705], [3.125, 3.917, 24.645], [6.902, 0.422, 20.852], [4.226, 7.404, 21.011], [8.326, 2.168, 22.692], [5.46, 0.377, 19.344], [10.176, 7.232, 17.311], [3.126, 7.417, 24.648], [9.742, 7.415, 23.177], [4.494, 3.918, 23.173], [4.208, 0.421, 21.044], [10.427, 0.384, 17.179], [3.689, 6.52, 18.678], [3.805, 7.03, 16.7], [0.354, 5.665, 22.89], [1.532, 9.358, 18.543], [1.706, 3.971, 20.848], [9.394, 7.426, 21.099], [0.354, 2.165, 22.892], [0.172, 0.442, 19.323], [4.189, 4.08, 20.744], [1.684, 0.352, 20.714], [0.686, 7.415, 24.702], [1.831, 9.164, 24.276], [9.742, 3.914, 23.178], [6.041, 5.716, 19.466], [8.376, 7.417, 24.651], [8.376, 0.416, 24.65], [4.224, 2.119, 19.097], [8.083, 9.171, 20.602], [4.494, 0.418, 23.174], [8.029, 2.095, 20.656], [5.605, 9.168, 22.886], [9.47, 0.472, 21.047], [8.326, 5.669, 22.692], [4.207, 9.179, 19.147], [2.901, 8.903, 12.85], [1.989, 6.139, 16.335], [0.86, 0.069, 12.141], [8.851, 3.688, 13.591], [5.628, 7.393, 17.35], [9.367, 5.91, 14.801], [9.26, 2.037, 19.023], [2.092, 4.301, 12.175], [1.617, 6.176, 13.852], [4.151, 5.739, 11.756], [8.368, 2.894, 17.44], [3.829, 4.345, 14.455], [0.694, 8.607, 15.298], [9.973, 3.75, 17.304], [1.286, 5.629, 19.059], [9.541, 9.158, 19.226], [3.068, 5.414, 13.307], [0.351, 6.774, 15.703], [5.073, 4.076, 16.965], [1.31, 2.216, 19.088], [4.063, 7.0, 14.328], [8.218, 5.221, 13.406], [4.787, 1.872, 14.946], [5.653, 3.5, 15.352], [2.398, 0.725, 16.015], [4.234, 0.209, 15.796], [1.316, 9.803, 16.683], [5.291, 0.302, 17.224], [5.484, 7.57, 19.277]]}, "structure_after_r2SCAN": {"cell_angstrom": [10.5, 10.5, 30.0], "elements": "Si Si O O Si O Si O O O O O Si O O O Si O O O O Si O O Si O O O O O Si O O O O O O Si O O Si O O O Si O O O O O O Si O Si O O O Si O Si Si O Si Si Si Si Si O Si O Si O O O O Hf O Hf O O Hf O O Hf Hf Hf O Hf Hf O Hf O O O O O O O O Hf Hf O O O Hf Hf O Hf O O O O O Hf O O Hf Hf O O O Hf O O O O O Hf O O O Hf Hf O O O O Hf Hf Hf O O O O O O O O O O O O O O Ta O O O O O Mo Ta O O O Mo O Ta O Ta Ta O Ta", "tags": "11101100101010010100111100111001100011101110011100100000011110100000011022212222111112112111122221212221221222112112221111211121112221221121212111111111111111111111111111111", "positions_angstrom": [[9.793, 7.206, 11.624], [0.529, 4.257, 11.534], [9.511, 7.519, 10.06], [8.092, 8.083, 7.763], [0.189, 2.72, 9.056], [8.494, 7.261, 12.56], [3.524, 4.917, 7.788], [3.116, 3.634, 6.844], [4.75, 8.881, 10.12], [4.098, 6.416, 5.296], [4.294, 3.257, 11.42], [0.769, 2.7, 5.867], [1.561, 9.355, 11.862], [2.774, 8.664, 6.266], [2.64, 6.227, 7.429], [7.687, 1.488, 9.686], [5.498, 5.743, 5.929], [0.388, 4.064, 9.941], [1.29, 6.825, 5.341], [4.812, 10.078, 5.86], [2.085, 9.277, 10.321], [4.373, 4.673, 10.615], [7.216, 4.72, 17.962], [3.677, 0.698, 10.816], [6.309, 0.128, 6.055], [5.06, 5.32, 7.435], [5.513, 8.288, 12.485], [6.413, 5.172, 14.164], [3.337, 4.667, 9.374], [6.863, 2.955, 7.498], [2.055, 2.389, 6.823], [5.196, 2.027, 9.283], [0.448, 8.223, 12.071], [10.346, 6.828, 7.682], [1.585, 2.335, 8.382], [8.13, 5.674, 8.776], [6.453, 9.621, 18.971], [7.46, 0.724, 11.114], [6.1, 1.382, 11.733], [6.619, 6.899, 5.872], [10.288, 1.369, 11.65], [10.35, 1.482, 10.03], [6.665, 7.182, 10.318], [3.594, 10.123, 8.295], [2.75, 7.057, 6.035], [7.713, 5.061, 11.535], [5.827, 4.758, 9.928], [7.184, 9.65, 10.906], [6.418, 1.572, 5.295], [9.166, 7.465, 5.441], [8.772, 0.928, 12.028], [3.431, 10.082, 6.689], [10.021, 4.987, 5.93], [7.791, 7.989, 6.155], [2.642, 0.963, 6.325], [6.151, 4.342, 5.321], [6.517, 0.387, 7.64], [4.282, 8.597, 13.472], [10.278, 5.644, 11.876], [3.518, 9.873, 9.865], [4.811, 1.842, 10.852], [9.66, 3.036, 7.85], [7.142, 5.656, 10.125], [9.029, 7.041, 8.602], [10.364, 6.546, 6.071], [6.956, 3.012, 5.865], [6.589, 1.735, 8.525], [8.534, 3.008, 5.468], [9.867, 3.431, 6.276], [0.102, 2.855, 12.223], [6.054, 8.495, 10.981], [7.341, 9.453, 5.602], [5.653, 7.875, 24.592], [8.046, 9.624, 22.584], [2.846, 0.874, 24.539], [-0.043, 4.421, 19.269], [5.324, 2.625, 22.78], [9.462, 0.871, 23.07], [5.653, 0.875, 24.592], [2.796, 9.626, 22.582], [-0.217, 7.75, 19.28], [6.548, 2.431, 18.694], [9.03, 6.149, 19.165], [2.534, 2.67, 20.419], [2.548, 6.191, 20.379], [6.797, 9.624, 24.169], [1.38, 7.991, 20.57], [5.332, 4.177, 19.026], [4.211, 7.875, 23.065], [6.614, 4.188, 20.655], [2.58, 9.631, 20.482], [7.056, 2.992, 15.755], [3.046, 9.199, 16.354], [5.324, 6.124, 22.78], [2.795, 2.626, 22.582], [0.404, 0.871, 24.595], [2.795, 6.128, 22.583], [9.175, 4.259, 20.902], [8.094, 4.376, 24.544], [7.597, 6.055, 20.528], [1.549, 6.122, 24.17], [5.653, 4.376, 24.593], [0.074, 9.623, 22.782], [4.786, 9.804, 14.412], [6.798, 6.124, 24.17], [1.548, 2.622, 24.17], [6.667, 7.921, 20.682], [6.798, 2.624, 24.17], [0.403, 4.373, 24.598], [2.844, 4.374, 24.538], [6.64, 0.869, 20.765], [3.969, 7.849, 20.906], [8.045, 2.626, 22.585], [5.213, 0.815, 19.26], [10.058, 7.774, 17.187], [2.845, 7.875, 24.541], [9.461, 7.872, 23.07], [4.212, 4.376, 23.066], [3.934, 0.871, 20.932], [10.221, 0.742, 17.033], [3.467, 6.911, 18.591], [3.646, 7.33, 16.625], [0.073, 6.122, 22.783], [1.331, 9.781, 18.463], [1.437, 4.414, 20.743], [9.14, 7.88, 20.988], [0.073, 2.623, 22.785], [-0.059, 0.883, 19.196], [3.925, 4.526, 20.633], [1.425, 0.798, 20.598], [0.405, 7.872, 24.595], [1.55, 9.621, 24.169], [9.461, 4.372, 23.071], [5.812, 6.15, 19.381], [8.094, 7.875, 24.544], [8.094, 0.873, 24.542], [3.988, 2.561, 19.0], [7.843, 9.622, 20.499], [4.213, 0.876, 23.067], [7.778, 2.53, 20.552], [5.323, 9.625, 22.779], [9.219, 0.922, 20.928], [8.045, 6.126, 22.585], [3.982, 9.608, 19.061], [2.87, 9.043, 12.779], [1.79, 6.485, 16.237], [0.876, 0.295, 12.187], [8.773, 3.967, 13.656], [5.43, 7.809, 17.277], [9.181, 6.25, 14.764], [9.025, 2.459, 18.914], [2.04, 4.487, 12.092], [1.5, 6.425, 13.74], [4.104, 5.889, 11.702], [8.121, 3.316, 17.359], [3.609, 4.576, 14.419], [0.571, 8.948, 15.098], [9.725, 4.186, 17.204], [1.04, 6.082, 18.956], [9.307, 9.61, 19.12], [2.949, 5.655, 13.231], [0.188, 7.156, 15.611], [4.831, 4.479, 16.853], [1.069, 2.668, 18.97], [3.966, 7.208, 14.297], [8.084, 5.465, 13.41], [4.578, 2.16, 14.87], [5.428, 3.794, 15.281], [2.205, 1.013, 15.935], [4.036, 0.477, 15.713], [1.088, 10.121, 16.583], [5.054, 0.669, 17.148], [5.263, 8.012, 19.201]]}, "run_times": ["melt and quench of 2 cells with the learned potential PET-MAD, 64 runs (173 atoms): 2,261 to 5,002 s each on 4 vCPUs (AMD EPYC, Intel Xeon).", "r²SCAN relaxation, 128 runs (173 atoms): 143 to 1,154 s each on 16 vCPUs (AMD EPYC, Intel Xeon).", "HSE06 single point, 4 runs (173 atoms): 465 to 1,065 s each on 16 vCPUs (AMD EPYC, Intel Xeon)."]}